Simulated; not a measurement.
{"formula": "C10H12La2O16", "space_group": "P2_1/c", "property": "electric field gradients and quadrupole couplings", "method": {"name": "r²SCAN+rVV10", "program": "dft", "known_error": "In our tests on 74 crystals, 83 quadrupole couplings of various elements lay typically 10% from the measured ones, and within 25% four times in five, though small ones can be far off."}, "notes": ["The gradients are for atoms at rest. Vzz is the tensor's principal value of largest size. A coupling is the size of eQVzz/h, for the isotope's tabulated quadrupole moment Q (Stone, IAEA, INDC(NDS)-0833, 2021). A site's number counts its element's sites in the structure's order.", "Our tests had no ²H. Where water or a CH₃, NH₃ or NH₄ group turns, a measured coupling is an average, and can be far smaller.", "The remaining notes are on the crystal's structure and ground state.", "The gap in r²SCAN+rVV10 is typically 20 to 30% too narrow, by our tests."], "caution": "Some of these results are doubtful; see the notes after them.", "structure": {"cell": {"a": 6.924, "b": 17.333, "c": 6.827, "beta": 104.97}, "sites": [["La", "4e", 0.2351, 0.0817, 0.4212], ["H", "4e", -0.0012, 0.1904, 0.8073], ["H", "4e", 0.0622, 0.6998, 0.4581], ["H", "4e", 0.2951, 0.7168, 0.0109], ["H", "4e", 0.3613, 0.0982, 0.9194], ["H", "4e", 0.332, 0.6794, 0.2581], ["H", "4e", 0.4795, 0.5499, 0.6558], ["C", "4e", 0.0237, 0.2258, 0.9455], ["C", "4e", 0.0963, 0.5221, 0.4962], ["C", "4e", 0.2449, 0.2232, 0.0528], ["C", "4e", 0.2342, 0.5966, 0.0219], ["C", "4e", 0.2334, 0.6772, 0.1048], ["O", "4e", 0.0328, 0.6964, 0.1002], ["O", "4e", 0.0703, 0.5649, 0.9361], ["O", "4e", 0.083, 0.5703, 0.3577], ["O", "4e", 0.2519, 0.506, 0.6318], ["O", "4e", 0.309, 0.1588, 0.1301], ["O", "4e", 0.3471, 0.2173, 0.555], ["O", "4e", 0.3862, 0.0731, 0.8007], ["O", "4e", 0.3986, 0.5628, 0.0399]], "relaxed_in": "r²SCAN+rVV10", "starting_structure": "a measured one from the Crystallography Open Database"}, "values": {"sites": {"La": {"Vzz_1e21_V_per_m2": 9.16, "asymmetry": 0.78, "Vzz_axis": "at 83° to its shortest bond (to O)", "isotope": "139La", "quadrupole_coupling_size_MHz": 45.6, "highest_NQR_line_MHz": 9.15}, "H1": {"Vzz_1e21_V_per_m2": 2.59, "asymmetry": 0.09, "isotope": "2H", "quadrupole_coupling_size_MHz": 0.179, "highest_NQR_line_MHz": 0.138}, "H2": {"Vzz_1e21_V_per_m2": 2.61, "asymmetry": 0.1, "isotope": "2H", "quadrupole_coupling_size_MHz": 0.18, "highest_NQR_line_MHz": 0.14}, "H3": {"Vzz_1e21_V_per_m2": 2.59, "asymmetry": 0.1, "isotope": "2H", "quadrupole_coupling_size_MHz": 0.179, "highest_NQR_line_MHz": 0.139}, "H4": {"Vzz_1e21_V_per_m2": 3.77, "asymmetry": 0.13, "isotope": "2H", "quadrupole_coupling_size_MHz": 0.26, "highest_NQR_line_MHz": 0.204}, "H5": {"Vzz_1e21_V_per_m2": 2.63, "asymmetry": 0.09, "isotope": "2H", "quadrupole_coupling_size_MHz": 0.182, "highest_NQR_line_MHz": 0.14}, "H6": {"Vzz_1e21_V_per_m2": 3.2, "asymmetry": 0.16, "isotope": "2H", "quadrupole_coupling_size_MHz": 0.221, "highest_NQR_line_MHz": 0.175}, "C1": {"Vzz_1e21_V_per_m2": 4.26, "asymmetry": 0.15}, "C2": {"Vzz_1e21_V_per_m2": 3.68, "asymmetry": 0.28}, "C3": {"Vzz_1e21_V_per_m2": 3.96, "asymmetry": 0.26}, "C4": {"Vzz_1e21_V_per_m2": 4.13, "asymmetry": 0.38}, "C5": {"Vzz_1e21_V_per_m2": 4.34, "asymmetry": 0.21}, "O1": {"Vzz_1e21_V_per_m2": -18.9, "asymmetry": 0.9, "isotope": "17O", "quadrupole_coupling_size_MHz": 11.7, "highest_NQR_line_MHz": 3.15}, "O2": {"Vzz_1e21_V_per_m2": -11.3, "asymmetry": 0.66, "isotope": "17O", "quadrupole_coupling_size_MHz": 7.01, "highest_NQR_line_MHz": 1.96}, "O3": {"Vzz_1e21_V_per_m2": -12.4, "asymmetry": 0.45, "isotope": "17O", "quadrupole_coupling_size_MHz": 7.66, "highest_NQR_line_MHz": 2.22}, "O4": {"Vzz_1e21_V_per_m2": -11.1, "asymmetry": 0.72, "isotope": "17O", "quadrupole_coupling_size_MHz": 6.88, "highest_NQR_line_MHz": 1.91}, "O5": {"Vzz_1e21_V_per_m2": -13.2, "asymmetry": 0.59, "isotope": "17O", "quadrupole_coupling_size_MHz": 8.15, "highest_NQR_line_MHz": 2.31}, "O6": {"Vzz_1e21_V_per_m2": -12.9, "asymmetry": 0.42, "isotope": "17O", "quadrupole_coupling_size_MHz": 7.99, "highest_NQR_line_MHz": 2.32}, "O7": {"Vzz_1e21_V_per_m2": -14.3, "asymmetry": 0.71, "isotope": "17O", "quadrupole_coupling_size_MHz": 8.84, "highest_NQR_line_MHz": 2.45}, "O8": {"Vzz_1e21_V_per_m2": -11.2, "asymmetry": 0.76, "isotope": "17O", "quadrupole_coupling_size_MHz": 6.95, "highest_NQR_line_MHz": 1.91}}}, "ground_state": {"method": "r²SCAN+rVV10", "program": "dft", "energy_above_hull_meV_per_atom": 126, "magnetic_order": "none"}, "notes_on_the_results": {"notes": ["Where the asymmetry is near 1, Vzz's sign and axis say little."]}, "run_times": {"this_property": ["r²SCAN+rVV10 single point with electric field gradients (80 atoms, 60 k-points): 37 s on 16 vCPUs (AMD EPYC)."]}}